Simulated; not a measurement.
{"formula": "Sc3Ag3Au2", "space_group": "P-62m", "property": "electric field gradients and quadrupole couplings", "method": {"name": "r²SCAN", "program": "dft", "known_error": "These runs use's own PAW data, which differ from the ground state's."}, "notes": ["The gradients are for atoms at rest. Vzz is the tensor's principal value of largest size. A coupling is the size of eQVzz/h, for the isotope's tabulated quadrupole moment Q (Stone, IAEA, INDC(NDS)-0833, 2021).", "Spin–orbit coupling is left out, which can move the gradients at and beside Au. In our tests it moved some heavy elements' by next to nothing, and Bi's in Bi₂Se₃ by over half."], "caution": "Some of these results are doubtful; see the notes after them.", "values": {"sites": {"Sc": {"Vzz_1e21_V_per_m2": 2.89, "asymmetry": 0.45, "isotope": "45Sc", "quadrupole_coupling_size_MHz": 15.4, "highest_NQR_line_MHz": 3.23}, "Ag": {"Vzz_1e21_V_per_m2": 11.4, "asymmetry": 0.04}, "Au": {"Vzz_1e21_V_per_m2": 20.4, "asymmetry": 0.0, "Vzz_axis": "along c", "isotope": "197Au", "quadrupole_coupling_size_MHz": 269, "highest_NQR_line_MHz": 135}}}, "structure": {"cell": {"a": 7.324, "c": 3.375}, "sites": [["Sc", "3f", 0.4071, 0, 0], ["Ag", "3g", 0.7746, 0, 0.5], ["Au", "2d", "1/3", "2/3", 0.5]], "relaxed_in": "r²SCAN", "starting_structure": "a calculated one from the Alexandria database"}, "ground_state": {"method": "r²SCAN", "program": "dft", "energy_above_hull_meV_per_atom": 55, "magnetic_order": "none"}, "notes_on_the_results": {"notes": ["By Löwdin's projections in the DFT code, Au's d orbitals hold 9.57 electrons, and dxy + dx²−y² − (dxz + dyz)/2 − dz² is −0.01, with z along the axis of Vzz. These counts move charge from anions to cations, so they compare only between sites with like neighbours, and to about 0.03 electron. A positive imbalance makes Vzz more positive, but uneven p orbitals, which aren't counted, often outweigh it.", "The gradient at Au is less sure than the known error says. Those of linear gold(I) were 11 to 38% too small, and those of square-planar gold(III) up to 1.9 mm/s off, most of all where the measured one is near zero.", "At Sc and Ag, a coarser mesh of k-points may change the gradient by up to a quarter, or by 0.04 × 10²¹ V/m² where it is small."]}, "run_times": {"this_property": ["r²SCAN single point with electric field gradients (8 atoms, 2,904 k-points): 2.7 min on 4 vCPUs (Intel Xeon).", "r²SCAN single point with electric field gradients on a coarser k-mesh as a check (8 atoms, 1,539 k-points): 71 s on 4 vCPUs (Intel Xeon).", "r²SCAN single point (8 atoms, 735 k-points): 26 s on 4 vCPUs (AMD EPYC).", "Together these used 17 vCPU-minutes."]}}